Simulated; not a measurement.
{"formula": "CsTlRe2O8", "space_group": "P-3m1", "property": "effective masses", "method": {"name": "r²SCAN+rVV10 without spin–orbit coupling or phonons, as the bare bands' conductivity masses, averaged over each edge's carriers at 300 K", "program": "The DFT code and BoltzTraP2 26.3.1", "known_error": "We have no test on bands as narrow as its holes', whose masses depend strongly on the functional, and whose real carriers often hop as small polarons, while in our tests the electrons' masses of 12 semiconductors were 8% off HSE06's."}, "notes": ["A carrier's mass is the harmonic mean over directions.", "The distance to the next band is the least at one k-point, among the states within 0.1 eV of the edge.", "Spin–orbit coupling on its heavy atoms can change the masses markedly.", "Values are capped at 50 mₑ. A heavier mass is only rough, and the interpolation's noise can make it far too light.", "The remaining notes are on the crystal's structure and ground state.", "The gap in r²SCAN+rVV10 is typically 20 to 30% too narrow, by our tests."], "structure": {"cell": {"a": 6.165, "c": 8.836}, "sites": [["Cs", "1a", 0, 0, 0], ["Tl", "1b", 0, 0, 0.5], ["Re", "2d", "1/3", "2/3", 0.2079], ["O", "2d", "1/3", "2/3", 0.0124], ["O", "6i", 0.1803, 0.8197, 0.2723]], "relaxed_in": "r²SCAN+rVV10", "starting_structure": "a calculated one from the Alexandria database"}, "values": {"electron_mass_mₑ": 2.6, "electron_masses_by_direction_mₑ": {"in the ab plane": 2.6, "along c": 2.5}, "electron_density_of_states_mass_mₑ": 4.7, "effective_density_of_conduction_states_at_300_K_per_cm3": 2.5e+20, "conduction_bottom_at": "L", "distance_to_the_next_conduction_band_eV": 0.04, "hole_mass_mₑ": 3.6, "hole_masses_by_direction_mₑ": {"in the ab plane": 2.4, "along c": "over 50"}, "hole_density_of_states_mass_mₑ": 6.4, "effective_density_of_valence_states_at_300_K_per_cm3": 4.1e+20, "valence_top_at": "H", "distance_to_the_next_valence_band_eV": 0.82}, "ground_state": {"method": "r²SCAN+rVV10", "program": "dft", "energy_above_hull_meV_per_atom": 71, "magnetic_order": "none"}, "notes_on_the_results": {"notes": ["Holes, whose edge lies at H: 2.40 mₑ in the ab plane and 160 along c, with a harmonic mean of 3.57. Their density-of-states mass, with all bands and valleys, is 6.43 mₑ. At the edge's own wavevector, the next band lies 1.03 eV lower. Among the states within 0.1 eV of the edge, that vertical distance falls to about 0.82 eV."]}, "run_times": {"this_property": ["r²SCAN+rVV10 single point with band energies (12 atoms, 36 k-points, bands at 31 k-points): 16 s on 4 vCPUs (Intel Xeon).", "r²SCAN+rVV10 single point with band energies, 3 runs (12 atoms, 36 k-points): from 8 s (bands at 320 k-points) to 15 s (bands at 137 k-points) on 16 vCPUs, summing to 34 s.", "BoltzTraP2, band interpolation and Boltzmann transport (12 atoms, 5 bands, 132 irreducible k-points): 3 s on 4 vCPUs (AMD EPYC).", "Together these used 10 vCPU-minutes."]}}